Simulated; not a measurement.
{"formula": "Zr2SeS3", "space_group": "Pmn2_1", "property": "lattice thermal conductivity", "of": {"temperature_K": 600}, "method": {"name": "the phonons' Boltzmann equation with three-phonon, four-phonon and isotope scattering, and wave-like tunnelling between branches, on forces from r²SCAN+rVV10", "program": "The DFT code, phono3py 4.13 and FourPhonon 1.3, with our own scripts for the force constants", "known_error": "In our tests near 300 K, some in PBEsol, crystals that were too anharmonic for this method or had imaginary modes came out at 0.3 to 4 times the measured value."}, "notes": ["Se and S are ordered here on sites with like surroundings, over which a real sample may mix them at random. The conductivity is the ordered model's. Scattering by disorder is left out, so the disordered alloy's may be several times lower, above all where it mixes unlike masses.", "An element's sites are numbered in the order in which the structure lists them.", "Wavevectors q are in the reciprocal axes of the conventional cell."], "caution": "Some of these results are doubtful; see the notes after them.", "values": {"conductivity_W_per_m_K": null}, "structure": {"cell": {"a": 3.703, "b": 6.414, "c": 12.077}, "sites": [["Zr", "2a", 0, 0.0809, 0], ["Zr", "2a", 0, 0.4149, 0.4979], ["Se", "2a", 0, 0.7504, 0.3647], ["S", "2a", 0, 0.0827, 0.6166], ["S", "2a", 0, 0.4153, 0.1155], ["S", "2a", 0, 0.7496, 0.8797]], "relaxed_in": "r²SCAN+rVV10", "starting_structure": "a calculated one from the Open Quantum Materials Database"}, "ground_state": {"method": "r²SCAN+rVV10", "program": "dft", "energy_above_hull_meV_per_atom": 6, "magnetic_order": "none"}, "notes_on_the_results": {"notes": ["The conductivity isn't settled, since at 600 K the calculated widths of its phonons are on average 8.2% of their frequencies, and we trust this perturbation theory only up to 8%. The fitted force constants give no imaginary phonon.", "The solution itself came to 3.54 W/(m K), as a mean over directions. That and the figures below may be far off, and count as no values. In our tests, crystals that were too anharmonic mostly came out at 0.4 to 0.9 times their measured conductivities, but CuI at 4 times. The force constants were fitted to the forces in 118 randomly displaced supercells, with Born charges found by perturbation theory with r²SCAN.", "By direction, the solution came to 5.01 W/(m K) along a, 4.57 along b and 1.03 along c. Across weak bonds the value is the least sure: in three layered crystals, other random supercells moved it by 11 to 24%, and the ratio of the best direction to the worst by up to 37%.", "The heat capacity is 1.69 MJ/(m³ K). In displacements as large as classical thermal motion's, the cubic forces are 25% of the harmonic ones. The strongest bonds set that figure, which says little of a loosely held atom. Over all the modes, most of which carry little heat, the phonons' widths are on average 8.2% of their frequencies. Four-phonon collisions make 13% of the scattering of those that carry the heat.", "Half of the heat is carried by phonons below 42 cm⁻¹, and nine tenths below 123, in a spectrum that reaches 339. Half is carried by free paths of over 34 nm, in modes that hold 1.0% of the heat capacity. Half is carried by phonons that are faster than 3.2 km/s, and half by those that live longer than 13 ps. These medians follow whichever modes still carry the heat, so more scattering can raise them. Those figures are of the mean over directions. In the worst one, half of the heat is carried by modes that hold 0.16% of the heat capacity, and the carriers' velocities have a median component that way of 1.7 km/s, and their lifetimes a median of 22 ps. In the best, those are 0.74%, 3.0 km/s and 8.9 ps.", "By frequency, in steps of 20 cm⁻¹ from zero, the shares of the heat are 8, 40, 19, 5, 9, 8 and 6%, with 5% above 140. By branch, counted from the lowest at each wavevector, the first 6 carry 16, 16, 7, 18, 11 and 5%, and the other 30 together 28%.", "These are the 8 modes with the largest shares of the heat on this mesh of 765 wavevectors, each with its number of equivalent wavevectors, its frequency, speed and lifetime, and their joint share: branch 4 at q = (0, 1/9, 1/5), ×4, 33 cm⁻¹, 5.3 km/s, 35 ps, 3.7%; branch 4 at q = (1/17, 0, 1/5), ×4, 31 cm⁻¹, 4.7 km/s, 33 ps, 2.7%; branch 4 at q = (0, 1/9, 0), ×2, 32 cm⁻¹, 5.5 km/s, 36 ps, 2.5%; branch 4 at q = (1/17, 1/9, 1/5), ×8, 45 cm⁻¹, 5.3 km/s, 13 ps, 2.5%; branch 2 at q = (1/17, 0, 1/5), ×4, 20 cm⁻¹, 3.3 km/s, 58 ps, 2.3%; branch 2 at q = (0, 1/9, 1/5), ×4, 21 cm⁻¹, 3.2 km/s, 51 ps, 2.1%; branch 2 at q = (1/17, 0, 0), ×2, 19 cm⁻¹, 3.5 km/s, 77 ps, 1.9%; branch 5 at q = (1/17, 1/9, 2/5), ×8, 47 cm⁻¹, 4.9 km/s, 14 ps, 1.9%. The modes nearest Γ also stand for the longer waves that the mesh misses, so their shares, and those of the lowest frequencies, depend on the mesh.", "It would be 17% higher without four-phonon scattering, 1% higher with one isotope of each element, and 3% lower by relaxation times, which treat every collision as resisting the flow. Tunnelling between modes gives 7% of it, or 0.26 W/(m K), which is left out of the shares of the heat above. Our own correction for the longest sound waves, which phono3py's mesh samples poorly, gives 10% of the conductivity. In grains of 100 nm, whose walls scatter every phonon, it is 2.47 W/(m K), or 70% as much. That includes 0.26 W/(m K) of tunnelling, which was calculated again with the walls' scattering added to the modes' widths. Of the heat in those grains, tunnelling aside, half is carried below 50 cm⁻¹ and nine tenths below 132, and the lowest three branches carry 34%. With tunnelling, the conductivity within such a grain is 3.62 W/(m K) along a, 3.08 along b and 0.70 along c. Tunnelling isn't calculated again for the mean values without four-phonon scattering and with one isotope of each element, but is held at 0.26 W/(m K).", "By the fitted force constants, the lowest optical mode at Γ is 22 cm⁻¹, moving the atoms mostly along b, with 54% of its kinetic energy on Zr (27% on Zr2 and 27% on Zr1), 26% on S and 20% on Se; and the lowest mode of the waves that double the cell, at q = (0, 0, 1/2), is 16 cm⁻¹, moving the atoms mostly along a, with 52% of its kinetic energy on Zr (26% on Zr2 and 26% on Zr1), 26% on S and 22% on Se. Under 40 cm⁻¹ the fit can be off by tens of cm⁻¹, and can hide a weak instability. A mode can be low because its atoms are heavy, so these shares needn't show which atom is held most loosely.", "At 600 K its phonons are strongly damped. Heat then also shifts their frequencies, which is left out, and can change the value by a third or more.", "A separate calculation of its harmonic spectrum, by frozen waves, found no imaginary mode at its own wavevectors.", "The remaining notes are on the crystal's structure and ground state.", "At its size, the gap in r²SCAN+rVV10 is typically 20 to 40% too narrow, by our tests, and can be under half the real one."]}, "run_times": {"this_property": ["Drawing of randomly displaced supercells: 1 s on 4 vCPUs (AMD EPYC).", "r²SCAN+rVV10 single point, 122 runs: from 8 s (36 atoms, 10 k-points) to 29 s (60 atoms, 2×2×2 k-mesh) on 16 vCPUs, summing to 31 min.", "r²SCAN DFPT permittivity and Born charges with their ground state (12 atoms, 80 k-points, 416-point k-mesh for the density and further k-points of its own for the field's response): 90 s on 16 vCPUs (AMD EPYC).", "phono3py and FourPhonon, phonon Boltzmann transport with three-phonon scattering and randomly sampled four-phonon processes, after a fit of force constants to given forces (12 atoms, 765 three-phonon q-points): 3.0 min on 16 vCPUs (AMD EPYC).", "Together these used 9.5 vCPU-hours."]}}